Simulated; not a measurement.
{"formula": "ZrCoGe2", "space_group": "P4/nmm", "property": "magnetic ground state among collinear orders", "method": {"name": "r²SCAN", "program": "dft", "known_error": "On metals of V to Ni other than oxides and halides in our tests, it told rightly whether a magnet has a net moment or is an antiferromagnet in 82 of 96, made strong magnets' net moments 14% too large on average, and gave moments to 13 of 22 that have no magnetic order. Its competing phases and elements may have used any of our builds. Put on one zero, their energies agreed within 0.13 meV per atom in nine of ten, but about one magnetic run in fifty ended in another state."}, "notes": ["The moments are spins alone, and a site's is that within a sphere whose radius is about 0.4 of its atom's shortest bond.", "r²SCAN puts the magnetic metals Cr, Fe and Co too low in energy beside many of their compounds, so one that has been made can seem unstable, most of all where that element is among its competing phases.", "Plain r²SCAN's moments in the antiferromagnetic metals that we tested were about right where the measured ones are large, but 1 to 2 μB too high where those are about 2 μB or less. Plain r²SCAN also gives moments, small or large, to many metals that have no magnetic order."], "caution": "Some of these results are doubtful; see the notes after them.", "values": {"magnetic_order": "antiferromagnetic", "kind_of_order_is_decided_in_this_method": true, "net_moment_μB_per_formula_unit": 0.0, "site_moments_μB": {"Co": [0.94, -0.94]}, "list_of_orders": [{"order": "the ground state's order (spins opposed in all of the Co–Co pairs at 2.67 Å, none at 3.78 Å and all at 8.95 Å)", "energy_meV_per_magnetic_atom": -13.7}, {"order": "spins opposed in all of the Co–Co pairs at 2.67 Å, none at 3.78 Å and none at 8.95 Å", "energy_meV_per_magnetic_atom": -11.3}, {"order": "spins opposed in all of the Co–Co pairs at 2.67 Å, none at 3.78 Å and half at 8.95 Å", "energy_meV_per_magnetic_atom": -9.0}, {"order": "spins opposed in half of the Co–Co pairs at 2.67 Å, all at 3.78 Å and none at 8.95 Å", "energy_meV_per_magnetic_atom": -3.7}, {"order": "no moments", "energy_meV_per_magnetic_atom": 0}]}, "structure": {"origin_choice": 2, "cell": {"a": 3.796, "c": 8.966}, "sites": [["Zr", "2c", 0.25, 0.25, 0.2539], ["Co", "2a", 0.75, 0.25, 0], ["Ge", "2b", 0.75, 0.25, 0.5], ["Ge", "2c", 0.25, 0.25, 0.8445]], "relaxed_in": "r²SCAN", "starting_structure": "a calculated one from the Alexandria database"}, "ground_state": {"method": "r²SCAN", "program": "dft", "energy_above_hull_meV_per_atom": 23}, "notes_on_the_results": {"notes": ["By their coarse meshes of k-points, the list's energies can be several meV off.", "Spins are opposed in all of the Co–Co pairs at 2.68 Å and in none at 3.80 Å.", "This is the lowest state found from 11 collinear starts. The list's distances and energies, per Co, are from rougher runs with fewer k-points, on the structure relaxed from parallel spins. With the two compared states relaxed and with the full k-points, this state lies 13.1 meV per Co below the state without moments. The list leaves out further states, from −0.2 up."]}}